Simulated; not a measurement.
{"formula": "Na3MoO4Cl", "space_group": "P4/nmm", "property": "relaxed structure and ground state", "method": {"name": "revPBE+D3", "program": "dft", "in_general": "The crystal is relaxed with density functional theory in a plane-wave PAW code, using revPBE+D3, with spin. That is revPBE, a GGA functional, with the D3(BJ) correction for dispersion forces. DFT starts from a learned potential's guess (PET-MAD or PET-OMat) where that lies near the starting structure, and from the starting structure too where the guess goes far. A few collinear magnetic orders are tried wherever a moment survives, and the relaxation keeps the starting symmetry unless such an order lowers it. All this is at 0 K, for perfectly ordered crystals, without zero-point energy, spin–orbit coupling or a Hubbard U."}, "caution": "Some of these results are doubtful; see the notes after them.", "structure": {"origin_choice": 2, "cell": {"a": 7.504, "c": 5.319}, "sites": [["Na", "2c", 0.25, 0.25, 0.359], ["Na", "4d", 0, 0, 0], ["Mo", "2b", 0.75, 0.25, 0.5], ["O", "8i", 0.25, 0.5605, 0.2985], ["Cl", "2c", 0.25, 0.25, 0.8411]], "relaxed_in": "revPBE+D3", "starting_structure": "a measured one from the Crystallography Open Database", "before_relaxation": {"space_group": "P4/nmm", "origin_choice": 2, "cell": {"a": 7.494, "c": 5.341}, "sites": [["Na", "2c", 0.25, 0.25, 0.3642], ["Na", "4d", 0, 0, 0], ["Mo", "2b", 0.75, 0.25, 0.5], ["O", "8i", 0.25, 0.5616, 0.3025], ["Cl", "2c", 0.25, 0.25, 0.8478]]}}, "values": {"volume_Å3_per_atom": 16.64, "density_g_per_cm3": 2.93, "formation_energy_eV_per_atom": -2.028, "band_gap_eV": 4.33, "least_direct_gap_eV": 4.36, "magnetic_order": "none"}, "measured": ["Measured at an unlisted temperature: a = 7.494 Å and c = 5.341 Å (Han et al., Journal of Solid State Chemistry, 2016; COD 1561543). The relaxed volume is 0.1% smaller. In the measured cell, the relaxed fractional coordinates put every atom within 0.04 Å of its measured place."], "notes_on_the_results": {"notes": ["Relaxed Na₃MoO₄Cl: space group P4/nmm, 18 atoms in the primitive cell, 16.64 Å³ per atom, 2.93 g/cm³", "Neighbours: Na1 has 4 O at 2.35 Å and 2 Cl at 2.56 and 2.75 Å [NaO₄Cl₂ octahedron, angles 82 to 98°]. Na2 has 4 O at 2.50 Å and 2 Cl at 2.78 Å [NaO₄Cl₂ octahedron, angles 79 to 101°]. Mo has 4 O at 1.78 Å [MoO₄ tetrahedron]. O has 1 Mo at 1.78 Å and 3 Na (1 at 2.35 and 2 at 2.50 Å). Cl has 6 Na (1 at 2.56, 1 at 2.75 and 4 at 2.78 Å). The shortest Na–Na distance is 3.27 Å and Na–Mo 3.76 Å.", "Formation energy: −2.028 eV per atom, from bcc Na (space group Im-3m), bcc Mo (space group Im-3m), O₂ molecules and Cl₂ molecules.", "D3's coefficients for Mo aren't steady in this crystal. As its lengths go from 85% to 102%, their change moves D3's energy by 26 meV per atom, by the program s-dftd3. In our tests of HSE06+D3, crystals in which it moved by over 8 meV per atom typically came out 2% larger in volume than in r²SCAN+rVV10, and others 3% smaller. So this cell and its energy may be false.", "Magnetism: no moments survive from a start with parallel spins.", "Band gap (revPBE+D3): 4.33 eV, indirect, from A to Γ. The least direct gap is 4.36 eV, at Γ."], "on_the_method": {"caveats": ["D3's coefficients for Mo aren't steady in this crystal. As its lengths go from 85% to 102%, their change moves D3's energy by 26 meV per atom, by the program s-dftd3. In our tests of HSE06+D3, crystals in which it moved by over 8 meV per atom typically came out 2% larger in volume than in r²SCAN+rVV10, and others 3% smaller. So this cell and its energy may be false.", "D3's coefficients change steeply with this crystal's size, which may have given it a false cell, energy, modulus or magnetic order."]}}, "run_times": {"this_calculation": ["revPBE+D3 single point, 2 runs (18 atoms): 9 s (175 k-points) and 10 s (45 k-points, spin-polarised) on 4 vCPUs (AMD EPYC).", "revPBE+D3 relaxation (18 atoms, 45 k-points, 5 steps): 8 s on 4 vCPUs (AMD EPYC).", "revPBE+D3 single point with band energies, 2 runs (18 atoms, 45 k-points): 7 s (bands at 23 k-points) and 9 s (bands at 39 k-points) on 4 vCPUs (AMD EPYC).", "s-dftd3, D3 dispersion energies at several volumes (18 atoms): 1 s on 4 vCPUs (AMD EPYC).", "Together these used 2.9 vCPU-minutes."]}}